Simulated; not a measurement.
{"formula": "Y5Ir2Pd", "space_group": "I4/mcm", "property": "electric field gradients and quadrupole couplings", "method": {"name": "r²SCAN", "program": "our DFT code", "known_error": "These runs use our DFT code's usual PAW data, as the ground state did."}, "notes": ["The gradients are for atoms at rest. Vzz is the tensor's principal value of largest size. A coupling is the size of eQVzz/h, for the isotope's tabulated quadrupole moment Q (Stone, IAEA, INDC(NDS)-0833, 2021). A site's number counts its element's sites in the structure's order.", "Spin–orbit coupling is left out, which can move the gradients at and beside Ir. In our tests it moved some heavy elements' by next to nothing, and Bi's in Bi₂Se₃ by over half.", "The gradients are those of the magnetic state, whose order, uneven filling of the orbitals or slight distortion can give a site a gradient or an asymmetry that the structure's symmetry forbids. Where it makes a site's atoms differ, the largest is given. An NQR line leaves out the hyperfine field of that order, which would split it."], "caution": "Some of these results are doubtful; see the notes after them.", "structure": {"cell": {"a": 7.553, "c": 13.595}, "sites": [["Y", "4c", 0, 0, 0], ["Y", "16l", 0.1655, 0.6655, 0.1385], ["Ir", "8h", 0.3641, 0.8641, 0], ["Pd", "4a", 0, 0, 0.25]], "relaxed_in": "r²SCAN", "starting_structure": "a calculated one from the Alexandria database"}, "values": {"sites": {"Y1": {"Vzz_1e21_V_per_m2": 7.07, "asymmetry": 0.0}, "Y2": {"Vzz_1e21_V_per_m2": 0.67, "asymmetry": 0.26}, "Ir": {"Vzz_1e21_V_per_m2": -17.9, "asymmetry": 0.37, "Vzz_axis": "at right angles to c (towards a neighbouring Ir)", "isotope": "191Ir", "quadrupole_coupling_size_MHz": 353, "highest_NQR_line_MHz": 180}, "Pd": {"Vzz_1e21_V_per_m2": -3.61, "asymmetry": 0.0, "isotope": "105Pd", "quadrupole_coupling_size_MHz": 57.6, "highest_NQR_line_MHz": 17.3}}}, "ground_state": {"method": "r²SCAN", "program": "our DFT code", "energy_above_hull_meV_per_atom": 34, "magnetic_order": "ferromagnetic", "kind_of_order_is_decided_in_this_method": false}, "notes_on_the_results": {"notes": ["By Löwdin's projections in our DFT code, Ir's d orbitals hold 8.18 electrons, and dxy + dx²−y² − (dxz + dyz)/2 − dz² is +0.02, with z along the axis of Vzz. These counts move charge from anions to cations, so they compare only between sites with like neighbours, and to about 0.03 electron. A positive imbalance makes Vzz more positive, but uneven p orbitals, which aren't counted, often outweigh it.", "The gradient at Pd is what is left of large parts that cancel. In our repeats of gradients over 0.3 × 10²¹ V/m² that passed our other checks, our DFT code's and VASP's sizes differed by over a quarter at 3 of 36 sites of Pd.", "The gradient at Ir is less sure than the known error says.", "At Y1, Y2 and Pd, a coarser mesh of k-points may change the gradient by up to a quarter, or by 0.04 × 10²¹ V/m² where it is small.", "The remaining notes are on the crystal's structure and ground state.", "DFT often gives a metal weak moments that the real one lacks, so this one's may not be real."]}, "run_times": {"this_property": ["Our DFT code, r²SCAN single point with electric field gradients (16 atoms, 600 k-points, spin-polarised): 86 s on 16 vCPUs (AMD EPYC).", "Our DFT code, r²SCAN single point with electric field gradients on a coarser k-mesh as a check (16 atoms, 245 k-points, spin-polarised): 3.5 min on 4 vCPUs (Intel Xeon).", "Our DFT code, r²SCAN single point (16 atoms, 245 k-points, spin-polarised): 1.8 min on 16 vCPUs (Intel Xeon).", "Together these used 66 vCPU-minutes."]}}